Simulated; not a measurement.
{"formula": "PbAm3I8", "space_group": "P3m1", "property": "relaxed structure and formation energy", "method": {"name": "r²SCAN+rVV10", "program": "dft", "known_error": "On compounds of Pa to Cm in our tests, with or without rVV10, it missed over 50 measured formation enthalpies by 0.07 to 0.08 eV per atom and 147 volumes by 2.2% on average."}, "notes": ["DFT took every step of the relaxation. No distortion of lower symmetry was looked for, except any that an order of spins or orbitals brings, so the crystal may be unstable against one.", "The values with spin–orbit coupling rest on a further run, with no atom moved and the spins started along c. All the others leave it out. With Pa to Cm we haven't tested the coupling's effect on the formation energy against measurement, and it can differ much between functionals and between programs.", "The hull is built from a list of measured and predicted phases of these elements, in the same method. Most of those were relaxed by a learned potential and then loosely by DFT, which in a few left the potential's cell as it was.", "In our tests the cohesive energies of Th to Cm missed by up to 1 eV per atom.", "Without spin–orbit coupling, which lowers free atoms of Tl, Pb, Bi and Po, the cohesive energy is too high.", "The density takes Am's mass number as 243.", "A label such as Am1 counts that element's sites, in the structure's order.", "Our list of phases has no other structure of this formula, so none was compared.", "Nearly all the compounds of Am from which the hull is built are copies of like elements' compounds, so a missing competing phase is likelier than usual.", "A partly filled 5f shell has several states in r²SCAN, and a calculation can end in one that is up to 0.1 eV per atom above the lowest, with another gap and another ranking of the magnetic orders. In our tests against measurement, r²SCAN bound trivalent americium too weakly, by about 0.8 eV for each Am atom, and tetravalent by 0.4. So it can make americium divalent where it really isn't.", "The moments on americium are the spins alone, without the orbital moment. In trivalent americium, the usual kind, the orbital moment cancels the spin, so americium may really have no moment.", "Americium has no stable isotope, so this crystal is radioactive.", "With spin–orbit coupling a gap in r²SCAN+rVV10 is usually too narrow, so it needn't be nearer the real one than the gap without.", "r²SCAN+rVV10 can choose the wrong magnetic order, or give one to a crystal that really has none."], "caution": "Some of these results are doubtful; see the notes after them.", "values": {"formation_energy_eV_per_atom": -1.392, "energy_above_hull_meV_per_atom": 10, "cohesive_energy_eV_per_atom": 3.28, "band_gap_eV": 0.51, "gap_is_direct": true, "least_direct_gap_eV": 0.51, "density_g_per_cm3": 6.36, "volume_Å3_per_atom": 42.47, "magnetic_order": "ferromagnetic", "kind_of_order_is_decided_in_this_method": false, "net_moment_μB_per_formula_unit": 21.0, "formation_energy_with_spin_orbit_eV_per_atom": -1.309, "band_gap_with_spin_orbit_eV": 0.0, "dimensions_of_bonding": 2, "is_polar": true, "nearest_neighbours_Å": {"Am–I": 3.22, "Pb–I": 3.24}, "neighbours": {"Pb": "6 I at 3.24 Å [PbI₆ octahedron]", "Am1, Am2 and Am3": "6 I at 3.22 Å [AmI₆ octahedron]", "I1, I2, I3, I6, I7 and I8": "3 Am at 3.22 Å", "I4 and I5": "3 Pb at 3.24 Å"}, "lowest_mixture_of_other_formulas": [{"formula": "AmI2", "space_group": "Pnma", "share_of_atoms": 0.75, "formation_energy_eV_per_atom": -1.626, "structure_is_by_analogy": true}, {"formula": "PbI2", "space_group": "P6_3mc", "share_of_atoms": 0.25, "formation_energy_eV_per_atom": -0.732, "structure_is_from": "the Materials Project"}], "energy_above_that_mixture_meV_per_atom": 10}, "structure": {"cell": {"a": 4.569, "c": 28.189}, "sites": [["Pb", "1a", 0, 0, 0], ["Am", "1a", 0, 0, 0.2498], ["Am", "1b", "1/3", "2/3", 0.5], ["Am", "1b", "1/3", "2/3", 0.7496], ["I", "1a", 0, 0, 0.4344], ["I", "1a", 0, 0, 0.684], ["I", "1b", "1/3", "2/3", 0.1841], ["I", "1b", "1/3", "2/3", 0.9334], ["I", "1c", "2/3", "1/3", 0.0665], ["I", "1c", "2/3", "1/3", 0.3154], ["I", "1c", "2/3", "1/3", 0.5656], ["I", "1c", "2/3", "1/3", 0.8152]], "relaxed_in": "r²SCAN+rVV10", "before_relaxation": {"source": "a guess, made by putting other elements into another crystal's structure, with its cell estimated from like compounds, by learned potentials and a fit to DFT's volumes", "space_group": "P3m1", "cell": {"a": 4.598, "c": 29.146}, "sites": [["Pb", "1a", 0, 0, 0], ["Am", "1a", 0, 0, 0.249], ["Am", "1b", "1/3", "2/3", 0.5001], ["Am", "1b", "1/3", "2/3", 0.7508], ["I", "1a", 0, 0, 0.4405], ["I", "1a", 0, 0, 0.691], ["I", "1b", "1/3", "2/3", 0.1893], ["I", "1b", "1/3", "2/3", 0.9401], ["I", "1c", "2/3", "1/3", 0.0599], ["I", "1c", "2/3", "1/3", 0.3086], ["I", "1c", "2/3", "1/3", 0.5597], ["I", "1c", "2/3", "1/3", 0.8105]]}}, "notes_on_the_results": {"notes": ["The lowest orders that were compared lie within 1 meV per magnetic atom of each other, so in this method the crystal would order only below about 10 K, if at all, unless other pairs of spins couple more strongly.", "Through its 6 I, Pb shares edges with 6 Pb. Through its 6 I, each Am shares edges with 6 Am.", "The strongest bonds, judged by their lengths, form layers, and the shortest contact between those is I–I at 4.24 Å.", "The formation energy is relative to fcc Pb, double hcp Am (antiferromagnetic in r²SCAN+rVV10, unlike the real metal) and solid I₂.", "The AmI₂ in the mixture lies 5 meV per atom below a measured form, which is in space group P2_1/c (COD 4031505).", "The relaxed crystal is itself among the listed phases, one built by analogy with a form of PbEu₃I₈.", "The magnetic order is undecided, since the lowest states are too close to rank with confidence.", "The band gap is direct, at A. Both edges of the gap belong to the majority spin. r²SCAN puts the filled 5f levels of americium too high and the empty ones too low, so the real gap may be much wider than r²SCAN's, as it was by 1.5 to 2 eV in our tests of three dioxides.", "With spin–orbit coupling any gap is at most 0.02 eV."]}, "run_times": {"relaxation_and_ground_state": ["r²SCAN+rVV10 single point, 6 runs (12 atoms, spin-polarised): from 1.7 min (49 k-points, light settings) to 3.1 min (25 k-points) on 4 vCPUs (Intel Xeon), summing to 12 min.", "r²SCAN+rVV10 single point, 15 runs (spin-polarised): from 59 s (12 atoms, 96 k-points, light settings) to 3.2 min (24 atoms, 48 k-points, light settings) on 16 vCPUs, summing to 26 min.", "r²SCAN+rVV10 relaxation, 5 runs (spin-polarised): from 1.9 min to 5.3 min (both of those: 12 atoms, 128 k-points, 2 steps) on 16 vCPUs (Intel Xeon), summing to 18 min.", "r²SCAN+rVV10 single point with band energies, 3 runs (12 atoms, spin-polarised): from 71 s (36 k-points, bands at 11 k-points) to 3.0 min (128 k-points, bands at 39 k-points) on 16 vCPUs (Intel Xeon), summing to 6.2 min.", "r²SCAN+rVV10+SOC single point with band energies (12 atoms, 36 k-points, bands at 11 k-points): 15 min on 16 vCPUs (Intel Xeon).", "Together these used 18 vCPU-hours."]}}